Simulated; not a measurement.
{"formula": "BaCoP2O7", "space_group": "P-1", "property": "surface energy and band edges", "of": {"face": "(0 0 1)", "termination": "BaO, with PO2 at 1.00 Å beneath it as cut"}, "method": {"name": "r²SCAN+U (U = 2.3 eV on Co) on a slab, with HSE06 for the band edges that are marked so", "program": "dft", "known_error": "Magnets with a gap are untested, and on ten faces of other crystals ionisation energies were on average 0.8 eV too low in r²SCAN and 0.4 eV off in HSE06, and up to 1.7 and 1.1 too low. No slab in those tests had a U."}, "notes": ["The slab was started in the crystal's magnetic order, and no other was tried at the face.", "The band edges are the crystal's own, and leave out the face's states in the gap.", "The moments are sizes, for each element's outermost atoms, however deep those lie. Each is within a sphere whose radius is about 0.4 of its atom's shortest bond, so a change in that bond at the face changes the value by that alone.", "The cut breaks 25.6 Ba–O (2.70 to 2.96 Å) bonds per nm², for the two new faces together.", "In the slab's middle, the orbitals that have a U started from the crystal's own filling. Near its faces they went on from a thinner slab's, which had started from that too. The free atoms were slightly shaken. The outer ions' other fillings weren't searched, and one may lie lower.", "The slab is bare and stoichiometric. A learned potential (PET-OMat) chose its cut and starting positions, from which r²SCAN+U relaxed it, with its middle held. A reconstruction may have been missed.", "The remaining notes are on the crystal's structure and ground state.", "In our tests on oxides, the gap in r²SCAN with a U missed measured ones by 0.5 eV on average, and was about as often too wide as too narrow.", "r²SCAN+U can choose the wrong magnetic order, or give one to a crystal that really has none."], "caution": "Some of these results are doubtful; see the notes after them.", "structure": {"cell": {"a": 5.337, "b": 7.33, "c": 7.596, "alpha": 102.75, "beta": 91.89, "gamma": 94.03}, "sites": [["Ba", "2i", 0.2037, 0.2761, 0.4316], ["Co", "2i", 0.1975, 0.1157, 0.8958], ["P", "2i", 0.2912, 0.6884, 0.9008], ["P", "2i", 0.2995, 0.7682, 0.2869], ["O", "2i", 0.0722, 0.8867, 0.2999], ["O", "2i", 0.1048, 0.8438, 0.9105], ["O", "2i", 0.2123, 0.52, 0.7554], ["O", "2i", 0.2726, 0.6262, 0.0912], ["O", "2i", 0.2957, 0.6511, 0.4272], ["O", "2i", 0.4394, 0.2278, 0.1059], ["O", "2i", 0.4533, 0.1113, 0.7032]], "relaxed_in": "r²SCAN+U (U = 2.3 eV on Co)", "starting_structure": "a measured one from the Crystallography Open Database", "slab": {"atoms": 132, "thickness_A": 22.2, "surface_cell": {"a": 8.76, "b": 9.37, "gamma": 72.1}}}, "values": {"surface_energy_J_per_m2": 0.71, "ionisation_energy_eV": 5.82, "electron_affinity_eV": 1.97, "ionisation_energy_hse06_eV": 6.35, "electron_affinity_hse06_eV": 1.38, "gap_at_face_eV": 3.3, "filled_surface_states_above_valence_top_eV": 0.55, "tensile_surface_stress_averaged_over_directions_N_per_m": -0.3, "outer_atoms_move_out_from_slab_middle_A": {"O": 0.14, "Ba": -0.49}, "moment_within_spheres_of_topmost_atoms_μB": {"Co": 2.57}, "their_moment_within_spheres_in_the_crystal_μB": {"Co": 2.59}}, "ground_state": {"method": "r²SCAN+U", "program": "dft", "energy_above_hull_meV_per_atom": 0, "magnetic_order": "antiferromagnetic"}, "notes_on_the_results": {"notes": ["In HSE06 the crystal and the slab may have their open shells in different states, so its band edges are less sure."]}, "run_times": {"this_property": ["The learned potential PET-OMat, first guess at the structure, which DFT may not use (44 atoms): 12 s on 4 vCPUs (Intel Xeon).", "The learned potential PET-OMat, screening and relaxations of candidate slabs, 4 runs: from 3.5 min (at most 96 atoms, 1 face) to 15 min (at most 200 atoms, 9 faces) on 16 vCPUs, summing to 32 min.", "r²SCAN+U relaxation in a fixed cell, 11 runs (spin-polarised): from 2.2 min (44 atoms, 24 k-points, 6 steps) to 13 min (88 atoms, 6 k-points, cell with vacuum, 10 steps) on 16 vCPUs (AMD EPYC), summing to 75 min.", "r²SCAN+U single point, 15 runs (spin-polarised): from 27 s (44 atoms, 24 k-points) to 5.0 min (132 atoms, 9 k-points, cell with vacuum) on 16 vCPUs (AMD EPYC), summing to 29 min.", "r²SCAN+U single point with band energies, 6 runs (spin-polarised): from 15 s (44 atoms, 12 k-points, bands at 1 k-point) to 11 min (132 atoms, 6 k-points, bands at 17 k-points, cell with vacuum) on 16 vCPUs (AMD EPYC), summing to 38 min.", "HSE06 single point with band energies (44 atoms, 12 k-points, bands at 1 k-point, spin-polarised): 2.4 min on 16 vCPUs (AMD EPYC).", "HSE06 single point, 4 runs (88 atoms, spin-polarised, cell with vacuum): from 1.8 h (2 k-points) to 5.5 h (4 k-points) on 32 vCPUs (AMD EPYC), summing to 17 h.", "Together these used 594 vCPU-hours.", "These runs were for 4 cuts of its faces together."]}}